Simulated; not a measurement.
{"formula": "V6Mo5Sb", "space_group": "Immm", "property": "electric field gradients and quadrupole couplings", "method": {"name": "r²SCAN", "program": "dft", "known_error": "In our tests on 74 crystals, 83 quadrupole couplings of various elements lay typically 10% from the measured ones, and within 25% four times in five, though small ones can be far off."}, "notes": ["The gradients are for atoms at rest. Vzz is the tensor's principal value of largest size. A coupling is the size of eQVzz/h, for the isotope's tabulated quadrupole moment Q (Stone, IAEA, INDC(NDS)-0833, 2021). A site's number counts its element's sites in the structure's order.", "Spin–orbit coupling is left out, which can move the gradients at and beside Sb. In our tests it moved some heavy elements' by next to nothing, and Bi's in Bi₂Se₃ by over half."], "caution": "Some of these results are doubtful; see the notes after them.", "values": {"sites": {"V1": {"Vzz_1e21_V_per_m2": 2.71, "asymmetry": 0.89, "isotope": "51V", "quadrupole_coupling_size_MHz": 3.41, "highest_NQR_line_MHz": 0.668}, "V2": {"Vzz_1e21_V_per_m2": 3.09, "asymmetry": 0.12, "isotope": "51V", "quadrupole_coupling_size_MHz": 3.88, "highest_NQR_line_MHz": 0.831}, "Mo1": {"Vzz_1e21_V_per_m2": 14.8, "asymmetry": 0.15, "isotope": "95Mo", "quadrupole_coupling_size_MHz": 7.89, "highest_NQR_line_MHz": 2.36}, "Mo2": {"Vzz_1e21_V_per_m2": -0.41, "asymmetry": 0.99, "isotope": "95Mo", "quadrupole_coupling_size_MHz": 0.22, "highest_NQR_line_MHz": 0.058}, "Mo3": {"Vzz_1e21_V_per_m2": -5.64, "asymmetry": 0.17, "isotope": "95Mo", "quadrupole_coupling_size_MHz": 3.0, "highest_NQR_line_MHz": 0.894}, "Sb": {"Vzz_1e21_V_per_m2": 4.01, "asymmetry": 0.39, "Vzz_axis": "along b", "isotope": "121Sb", "quadrupole_coupling_size_MHz": 52.7, "highest_NQR_line_MHz": 15.4}}}, "structure": {"cell": {"a": 4.363, "b": 6.191, "c": 13.065}, "sites": [["V", "4g", 0, 0.2311, 0], ["V", "8l", 0, 0.2559, 0.3281], ["Mo", "2b", 0, 0.5, 0.5], ["Mo", "4i", 0, 0, 0.1689], ["Mo", "4j", 0.5, 0, 0.3381], ["Sb", "2c", 0.5, 0.5, 0]], "relaxed_in": "r²SCAN", "starting_structure": "a calculated one from the Alexandria database"}, "ground_state": {"method": "r²SCAN", "program": "dft", "energy_above_hull_meV_per_atom": 48, "magnetic_order": "none"}, "notes_on_the_results": {"notes": ["By Löwdin's projections, Sb's p orbital along the axis of Vzz holds 1.20 electrons, and the two across it 1.24 each on average. These counts move charge from anions to cations, so they compare only between sites with like neighbours, and to about 0.03 electron. In our tests an imbalance of under 0.2 electron followed the gradient poorly.", "At V1, V2, Mo1, Mo2 and Mo3, a coarser mesh of k-points may change the gradient by up to a quarter, or by 0.04 × 10²¹ V/m² where it is small.", "Where the asymmetry is near 1, Vzz's sign and axis say little."]}, "run_times": {"this_property": ["r²SCAN single point with electric field gradients (12 atoms, 1,125 k-points): 21 s on 16 vCPUs (AMD EPYC).", "r²SCAN single point with electric field gradients (12 atoms, 480 k-points): 30 s on 4 vCPUs (AMD EPYC).", "r²SCAN single point (12 atoms, 480 k-points): 46 s on 4 vCPUs (AMD EPYC).", "Together these used 11 vCPU-minutes."]}}